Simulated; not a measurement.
{"formula": "La3MgC", "space_group": "C2/m", "property": "orbital make-up of the electronic states", "method": {"name": "r²SCAN, with Löwdin's projections of the states", "program": "our DFT code", "known_error": "In our tests on 61 crystals, our DFT code and VASP agreed within 0.05 eV on a centre and 1 point on a share nine times in ten, but another choice of orbitals often changes a share by 10 to 60% of itself, and typically moves a centre by 0.1 eV, or by 0.3 for an early metal's d and 0.7 for a metal's p."}, "notes": ["Our DFT code projects the states on free atoms' orbitals, made orthogonal by Löwdin's method, and our own script averages over energy, so counts and shares are approximate.", "A shell's centre is the mean energy of the middle 80% of its filled states, over all its element's atoms, and its marks are the means around their 10% and 90% points. Its count includes its share of the bonds, so a formally empty shell has one too.", "Energies are from the Fermi level, and states are counted down to −12 eV, or −17 for La 5d and C 2p. A shell may have gaps between its marks, so its centre is a mean and needn't be a level. Weight in a distant band can pull a mark far out, and the centre too.", "Densities of states are of both spins, and are converged to about 5%, except beside narrow peaks and in dips. Those at the Fermi level are averaged over about 0.1 eV, so beside a steep edge they take in its tail.", "The rest of the states lies in shells that aren't named, such as most elements' outer s, or in no orbital, as between the atoms. Most metals' empty p shells aren't projected on, so their neighbours' counts and shares take in part of that weight.", "The d shell of La is wide enough to take in part of the neighbours' states, so its weight in the filled states and at the Fermi level can be too high.", "The f shell of La is empty in the free atom, so its count is mixed in from other states, and its weight in the filled states and at the Fermi level depends much on the projection."], "values": {"filled_shells": {"La 5d": {"electrons_per_atom": 2.3, "centre_eV": -1.39, "lower_mark_eV": null, "upper_mark_eV": -0.2}, "La 4f": {"electrons_per_atom": 0.1, "centre_eV": -1.26, "lower_mark_eV": -4.2, "upper_mark_eV": -0.2}, "C 2p": {"electrons_per_atom": 3.1, "centre_eV": -1.83, "lower_mark_eV": -2.7, "upper_mark_eV": -1.0}}, "states_at_the_fermi_level_per_eV_per_atom": 0.86, "mean_states_per_eV_per_atom_in_ranges_from_the_fermi_level": {"−1.5 to 0 eV": 0.8, "−0.3 to 0 eV": 0.83, "0 to 0.3 eV": 1.05, "0 to 1.5 eV": 0.96}, "shares_at_the_fermi_level_percent": {"La 5d": 72, "La 4f": 7, "C 2p": 6, "the rest": 16}, "states_at_the_fermi_level_per_eV_per_atom_of_its_element": {"La 5d": 1.02, "La 4f": 0.094, "C 2p": 0.24}}, "structure": {"cell": {"a": 12.161, "b": 5.61, "c": 8.999, "beta": 111.18}, "sites": [["La", "4i", 0.1034, 0, 0.2053], ["La", "4i", 0.1482, 0, 0.6717], ["La", "4i", 0.3612, 0, 0.0705], ["Mg", "4i", 0.3987, 0, 0.5553], ["C", "4i", 0.1293, 0, 0.9357]], "relaxed_in": "r²SCAN", "starting_structure": "a calculated one from the Alexandria database"}, "ground_state": {"method": "r²SCAN", "program": "our DFT code", "energy_above_hull_meV_per_atom": 64, "magnetic_order": "none"}, "notes_on_the_results": {"notes": ["Part of La 5d lies far down, among the s bands, which pull its lower mark down to −4.8 eV, so that isn't given as a value.", "Within 1.5 eV of the Fermi level the density of states, per eV and atom and averaged over about 0.1 eV, is highest (1.29) at the upper end of that range. Within 1.5 eV of the Fermi level it is lowest (0.55) at −1.25 eV."]}, "run_times": {"this_property": ["Our DFT code, r²SCAN single point with density of states (10 atoms, 245 k-points, 1,352-point k-mesh for the density of states): 33 s on 16 vCPUs (AMD EPYC)."]}}